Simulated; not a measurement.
{"formula": "Sr2PdScO6", "space_group": "P2_1/c", "property": "band gap", "method": {"name": "HSE06, without phonons or spin–orbit coupling", "program": "dft", "known_error": "We have no test on such magnets, and in our tests on 44 magnetic insulators of 3d metals HSE06 missed the measured gap by 0.7 eV on average."}, "notes": ["The least direct gap is taken within one spin.", "HSE06's band edges were sought on its k-mesh, at points where the ground state's bands lie at or near their edges, and where its own levels pointed to a narrower gap. So a place that symmetry doesn't fix is usually taken from those bands, and is only rough.", "Coordinates of k are in the reciprocal axes of the conventional cell.", "The remaining notes are on the crystal's structure and ground state.", "Without a U, r²SCAN can turn an insulating oxide or halide with moments into a metal.", "r²SCAN can give a metal moments that are too large, or that the real one lacks, and can choose the wrong order."], "caution": "Some of these results are doubtful; see the notes after them.", "values": {"band_gap_eV": 0.44, "gap_type": "indirect", "valence_top_at": "zone-boundary point k = (0.5, 0.5, −0.5)", "conduction_bottom_at": "near k = (0.36, 0, −0.78)", "least_direct_gap_eV": 0.61, "least_direct_gap_at": "Γ", "sizes_of_the_largest_moments_within_atomic_spheres_μB": {"Pd": 0.34, "O": 0.13}}, "structure": {"cell": {"a": 5.65, "b": 5.626, "c": 9.758, "beta": 125.28}, "sites": [["Sr", "4e", 0.2469, 0.0176, 0.7497], ["Pd", "2a", 0, 0, 0], ["Sc", "2d", 0.5, 0, 0.5], ["O", "4e", 0.1932, 0.2314, 0.4741], ["O", "4e", 0.2412, 0.7203, 0.4738], ["O", "4e", 0.294, 0.0049, 0.2439]], "relaxed_in": "r²SCAN", "starting_structure": "a calculated one from the Alexandria database"}, "ground_state": {"method": "r²SCAN", "program": "dft", "energy_above_hull_meV_per_atom": 7, "band_gap_eV": 0.0, "magnetic_order": "ferromagnetic"}, "notes_on_the_results": {"notes": ["Both edges belong to the minority spin.", "HSE06 can hold up moments and open a false gap in a compound of a 4d or 5d metal that is really a metal, as many ruthenates and molybdates are."]}, "run_times": {"this_property": ["HSE06 single point with band energies, 2 runs (20 atoms, 75 k-points, spin-polarised): 2.3 min (bands at 16 k-points) and 2.8 min (bands at 7 k-points) on 16 vCPUs (AMD EPYC).", "PBEsol+U single point (20 atoms, 12 k-points, spin-polarised): 13 s on 4 vCPUs (AMD EPYC).", "HSE06 single point (20 atoms, 75 k-points, spin-polarised): 17 min on 16 vCPUs (AMD EPYC).", "Together these used 5.9 vCPU-hours."]}}